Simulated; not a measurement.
{"property": "capture of carriers at a defect's level", "host": "zinc-blende GaP", "formula": "GaP", "space_group": "F-43m", "defect": "an interstitial Ga", "symbol": "Ga_i", "level": "(+3/+2)", "series": ["Capture at the levels of Ga_i in zinc-blende GaP", "Capture at the (+3/+2) level of Ga_i in zinc-blende GaP, alone and with a neighbouring defect", "Capture at the (+3/+2) level of interstitials in zinc-blende GaP", "Capture at the (+3/+2) level of interstitial Ga, in several hosts"], "method": "Every value is calculated by DFT, and not measured, in our plane-wave PAW DFT code. Each is under its method's name: the screened hybrid HSE06; DD-r²SCAN, which is r²SCAN with a share of 1/ε∞ = 0.107 of unscreened exact exchange; the middle-range hybrid HISS; or plain r²SCAN, whose gap is too narrow. The cell has 216 sites, on r²SCAN's lattice, with one mean-value k-point and smooth cutoffs centred on 300 eV (HSE06 and HISS) and 360 eV (DD-r²SCAN and r²SCAN). Each charge's start came from a search of many sites, shapes and spins in r²SCAN and HSE06. HSE06 relaxed those starts. To find two states that a downhill path joins, one charge's structure is then given the other charge and relaxed. Each method relaxed both states at those spins, and followed each along the line through the minima, with closed shells kept unpolarised. Lower electronic states were searched for at both minima's structures, and not at the other points. The points take a looser SCF tolerance than the default, which moved a test's energy by under 0.2 meV. Where the carrier leaves its orbital on the defect, the difference of the two curves is extended as a straight line. Levels have Kumagai and Oba's correction (Phys. Rev. B 89, 195205), and count from that method's own band edges. The ions beyond the cell are added, as a second vibration that a point charge displaces, to the relaxation energies, Huang–Rhys factors, light, barriers and cross-sections. Cross-sections follow Alkauskas, Yan and Van de Walle (Phys. Rev. B 90, 075202), on each method's anharmonic curves. All take HSE06's electron–phonon coupling with the bands within 26 meV of the edge, uncorrected for the cell's charge, and a point charge's Sommerfeld factor at HSE06's harmonic mean mass. That analysis is by our own code. There is no spin–orbit coupling, dispersion term, vibrational entropy or narrowing of the gap by vibrations.", "lab_check": {"result": "This kind missed most of the marks that were set before it was compared with measurements. Only its levels passed. The figures are HSE06's, mostly for Si, Ge and GaN, and no gate oxide or silicon nitride was checked.", "levels": "Passed in HSE06 and DD-r²SCAN, and missed in the other two. 55 of 57 were found, and missed by 0.13 eV on average (10% of the gap), and by up to 0.67. DD-r²SCAN's missed by 0.13, HISS's by 0.18 and r²SCAN's by 0.28. Differences within a host missed by 0.14 eV, which is 90% of their mean size, though those over 0.2 eV had the right sign in 93% of pairs. The only three in oxides (Ga₂O₃ and ZnO) were all about 0.4 eV too shallow (34 to 71% of their depth). HSE06's gaps of GaN and AlN are 8% too narrow, and the other hybrids' 5 to 16% too wide. Oxides' gaps may be further off.", "relaxation_energies": "Missed. 20 were too large by 0.17 eV on average (53% of the measured mean), as an offset and not a factor, and the other hybrids' were larger still. In GaN about 0.07 eV of that comes from how the measured ones are defined. Changes within a host were good to 28%, and those over 0.1 eV had the right sign in 96% of pairs. Ten phonon energies were 37% too low, largely as they leave out the ions beyond the cell.", "light": "Missed. All 16 energies were too low, by 0.45 eV on average (17%; DD-r²SCAN's missed by 12% and HISS's by 11%) and by up to 1.3 in ZnO, though changes over 0.2 eV within a host all had the right sign. Ten widths in GaN were within 11% on average, but their order was unreliable.", "cross_sections": "Missed badly. 30 of 44 got a value. The 16 that release under three times their relaxation energy were off by a median factor of 10, and by up to 10⁵. The other 14 were off by a median factor of about 6,000, and by up to 10¹⁰ or more, nearly all too low, as were all 7 at attractive centres.", "barriers": "Missed. The cross-sections' own had a value for only 11, which missed by 0.02 eV on average, or as much as their size. Of the 16 classical barriers on the curves, 8 were under 0.1 eV, and the rest were 0.12 to 2.3 eV. So a high barrier or a small cross-section here doesn't show that the real capture is slow."}, "known_error": "A random sample, of 69 levels of 25 defects, was repeated in HSE06 in a cell about twice as large, at one k-point. In gaps over 2 eV the levels moved by 0.3% of the gap on average, the relaxation energies by 1.5% of their mean and the barriers by 5% of theirs. In narrower gaps those were 1.3%, 7% and 27%, the last mostly in a few cases. Cross-sections typically moved under twofold, but at worst by over 10⁵ (in Ge). By the later, fuller set of those repeats, about one in nine distances between the minima, and one in seven Huang–Rhys factors, moved by 10% or more. Searching 26 crossings in all coordinates changed their barriers by about 20% of their mean, and lowered 5 by over 0.1 eV. In a small cell, VASP's HSE06 repeated 172 sums of the two relaxation energies to 0.3% of their mean in the wider gaps, and to 0.5% in the narrower. In one more it ended in another electronic state, and was 55% higher. A barrier that rests on an extended curve is rough. Searching 47 defects again, with three times the random moves, found a state that was over 0.1 eV lower at 5 of their 154 stable charges (3%), all in oxides.", "definitions": "Q is the mass-weighted distance along the straight line from the higher charge's minimum (x = 0) to the lower's (x = 1). A charge's relaxation energy is its energy at the other's structure above its own minimum. Its phonon energy is from the cell's curvature along Q about that minimum, and its Huang–Rhys factor counts the phonons in its relaxation. A barrier on the curves is the least classical energy at which the two states meet, with the carrier at its band's edge. Tunnelling or a crossing off the line can make a real activation energy far lower, and a repulsive centre's field adds to it. Marcus's is (released − λ)²/4λ, for the mean relaxation energy λ, where the two are within twofold. A capture is inverted if it releases more than the final charge's relaxation energy. Light's energies are vertical ones, between the level and that band's edge. They're given where they lie in the gap and both charges keep the carrier on the defect, and don't show that it glows. A width is at half height, for a Gaussian. It takes one vibration along the line for all those in the cell, and so is narrower than they would give wherever soft and stiff ones both take part. A cross-section is for direct capture by many phonons alone, into one final structure, and is the coefficient over √(3kT/m), with the density-of-states mass. It leaves out capture through excited or hydrogen-like states, other vibrations, Auger capture and light, so a real one can be far larger. The carrier is taken to be in its band, though many oxides trap holes by themselves. A host's atom between the sites, with an empty site beside it, has sometimes just swung aside by about 1 Å, with its bonds whole. A small v is a vacancy.", "notes_with_values_in_HSE06_unless_they_name_another_method": ["Some of these results are doubtful; see the notes after them."], "band_gap_eV": {"HSE06": 2.26, "DD-r²SCAN": 2.35, "HISS": 2.54, "r²SCAN": 1.85}, "level_above_valence_band_eV": {"HSE06": 0.27, "DD-r²SCAN": 0.27, "HISS": 0.46, "r²SCAN": -0.03}, "distance_between_the_minima_u½Å": {"HSE06": 1.02, "DD-r²SCAN": 1.02, "HISS": 1.1, "r²SCAN": 0.97}, "longest_move_of_an_atom_Å": {"HSE06": 0.05, "DD-r²SCAN": 0.05, "HISS": 0.05, "r²SCAN": 0.05}, "part_of_each_relaxation_energy_from_ions_beyond_the_cell_eV": 0.02, "states": [{"charge": 3, "net_spin_μB": 0, "structure_in_HSE06": "One Ga lies between the sites, with 4 P at 2.38 Å and 6 Ga at 2.89 Å.", "relaxation_energy_eV": {"HSE06": 0.14, "DD-r²SCAN": 0.13, "HISS": 0.16, "r²SCAN": 0.12}, "phonon_energy_meV": {"HSE06": 30, "DD-r²SCAN": 29, "HISS": 30, "r²SCAN": 28}, "Huang_Rhys_factor": {"HSE06": 4.4, "DD-r²SCAN": 4.3, "HISS": 5.0, "r²SCAN": 3.8}}, {"charge": 2, "net_spin_μB": 1, "structure_in_HSE06": "One Ga lies between the sites, with 4 P at 2.41 Å and 6 Ga at 2.87 Å.", "relaxation_energy_eV": {"HSE06": 0.14, "DD-r²SCAN": 0.13, "HISS": 0.16, "r²SCAN": 0.12}, "phonon_energy_meV": {"HSE06": 31, "DD-r²SCAN": 30, "HISS": 31, "r²SCAN": 30}, "Huang_Rhys_factor": {"HSE06": 4.1, "DD-r²SCAN": 4.0, "HISS": 4.7, "r²SCAN": 3.6}}], "electron_capture": {"reaction": "Ga_i(+3) + e⁻ → Ga_i(+2)", "centre": "attractive", "energy_released_eV": {"HSE06": 1.99, "DD-r²SCAN": 2.09, "HISS": 2.08, "r²SCAN": 1.88}, "barrier_on_the_curves_eV": {"HSE06": "over 2.5", "DD-r²SCAN": "over 2.5", "HISS": "over 2.5", "r²SCAN": "over 2.5"}, "Marcus's_barrier_eV": {"HSE06": "over 2.5", "DD-r²SCAN": "over 2.5", "HISS": "over 2.5", "r²SCAN": "over 2.5"}, "emitted_light_eV": {"HSE06": 1.85, "DD-r²SCAN": 1.96, "HISS": 1.93, "r²SCAN": 1.76}, "its_width_at_0_K_eV": {"HSE06": 0.16, "DD-r²SCAN": 0.15, "HISS": 0.17, "r²SCAN": 0.15}, "absorbed_light_that_frees_the_carrier_eV": {"HSE06": 2.13, "DD-r²SCAN": 2.22, "HISS": 2.24}, "doubts_on_the_cross_section": "In HSE06 the capture releases over three times its relaxation energy, where one vibration gives far too little, and other routes usually take over. An attractive centre often captures much faster through its hydrogen-like states.", "direct_multiphonon_cross_section_at_300_K_cm²": {"HSE06": "under 1e-24", "DD-r²SCAN": "under 1e-24", "HISS": "under 1e-24", "r²SCAN": "under 1e-24"}, "in_HSE06": {"coupling_eV_per_u½Å": 0.018, "coupling_taken_at": "Ga_i(+2)", "Sommerfeld_factor_at_300_K": 24.0}}, "hole_capture": {"reaction": "Ga_i(+2) + h⁺ → Ga_i(+3)", "centre": "repulsive", "energy_released_eV": {"HSE06": 0.27, "DD-r²SCAN": 0.27, "HISS": 0.46, "r²SCAN": -0.03}, "barrier_on_the_curves_eV": {"HSE06": 0.03, "DD-r²SCAN": 0.03, "r²SCAN": 0.05}, "Marcus's_barrier_eV": {"HSE06": 0.03, "DD-r²SCAN": 0.03, "HISS": 0.15, "r²SCAN": 0.05}, "emitted_light_eV": {"HSE06": 0.13, "DD-r²SCAN": 0.14, "HISS": 0.3}, "its_width_at_0_K_eV": {"HISS": 0.17}, "absorbed_light_that_frees_the_carrier_eV": {"HSE06": 0.4, "DD-r²SCAN": 0.4, "HISS": 0.61, "r²SCAN": 0.08}, "doubts_on_the_cross_section": "The coupling along the line is very weak, as it is where symmetry forbids it, so other vibrations, or a band just past the edge, may carry the capture.", "direct_multiphonon_cross_section_at_300_K_cm²": {"HSE06": 4.7e-22, "DD-r²SCAN": 4.4e-22, "HISS": 3.8e-23}, "its_range_among_the_hybrids_in_decades": 1.1, "in_HSE06": {"coupling_eV_per_u½Å": 0.0001, "coupling_taken_at": "Ga_i(+3)", "Sommerfeld_factor_at_300_K": 0.0026, "coefficient_at_300_K_cm³_per_s": 6.8e-15, "cross_section_cm²": {"150 K": 6.2e-23, "450 K": 1.2e-21}, "its_activation_energy_near_300_K_eV": 0.07}}, "agreement_between_methods": {"the_level_lies": {"in the gap's lower half": "HSE06, DD-r²SCAN and HISS", "outside the gap": "r²SCAN"}, "the_lower_barrier_on_the_curves_is": {"the hole's": "HSE06, DD-r²SCAN, HISS and r²SCAN"}, "the_electron's_capture_is": {"inverted": "HSE06, DD-r²SCAN, HISS and r²SCAN"}, "the_hole's_capture_is": {"inverted": "HSE06, DD-r²SCAN and HISS", "not inverted": "r²SCAN"}, "range_of_λ_among_the_hybrids_as_percent_of_its_mean": 18}, "atoms_in_HSE06": {"orbital_that_takes_the_carrier": "By Löwdin's projections at x = 0.5 and one k-point, which can make like atoms differ, it has 29% on Ga1 (mostly s), 6% on Ga8 (mostly p), 6% on Ga10 (mostly p), 6% on Ga9 (mostly p) and 5% on Ga11 (mostly p), and 9% on the half of the atoms that is furthest from the defect.", "bonds_and_near_distances_that_change_most_Å_from_+3_to_+2": ["P4–Ga11 2.530 → 2.448", "Ga9–P2 2.530 → 2.449", "P3–Ga8 2.530 → 2.449", "P1–Ga10 2.530 → 2.450", "P2–Ga1 2.377 → 2.412", "P3–Ga1 2.377 → 2.412"], "columns": "atom | place at x = 0, in Å from the defect's middle | move to x = 1, in Å | moments at x = 0 and 1, in μB | Bader charges likewise", "nearest_atoms": ["Ga1 | 0.00 0.00 0.00 | 0.00 0.00 0.00 | 0.00 0.19 | 1.00 0.78", "P1 | -1.37 -1.37 -1.37 | -0.02 -0.02 -0.02 | 0.00 0.05 | -1.06 -1.02", "P2 | -1.37 1.37 1.37 | -0.02 0.02 0.02 | 0.00 0.05 | -1.06 -1.02", "P3 | 1.37 1.37 -1.37 | 0.02 0.02 -0.02 | 0.00 0.05 | -1.06 -1.02", "P4 | 1.37 -1.37 1.37 | 0.02 -0.02 0.02 | 0.00 0.04 | -1.06 -1.03", "Ga2 | 0.00 0.00 2.89 | 0.00 0.00 -0.02 | 0.00 0.02 | 0.95 0.94", "Ga3 | 0.00 -2.89 0.00 | 0.00 0.02 0.00 | 0.00 0.02 | 0.95 0.94", "Ga4 | 2.89 0.00 0.00 | -0.02 0.00 0.00 | 0.00 0.02 | 0.95 0.94", "Ga5 | 0.00 2.89 0.00 | 0.00 -0.02 0.00 | 0.00 0.02 | 0.95 0.94", "Ga6 | -2.89 0.00 0.00 | 0.02 0.00 0.00 | 0.00 0.02 | 0.95 0.94", "Ga7 | 0.00 0.00 -2.89 | 0.00 0.00 0.02 | 0.00 0.02 | 0.95 0.94", "Ga8 | 2.83 2.83 -2.83 | -0.02 -0.03 0.03 | 0.00 0.05 | 0.97 0.95", "Ga9 | -2.83 2.83 2.83 | 0.03 -0.03 -0.02 | 0.00 0.05 | 0.97 0.95", "Ga10 | -2.83 -2.83 -2.83 | 0.03 0.02 0.03 | 0.00 0.05 | 0.97 0.95", "Ga11 | 2.83 -2.83 2.83 | -0.03 0.03 -0.03 | 0.00 0.04 | 0.97 0.95"]}, "curves_in_HSE06": {"columns": "x | Q in u½Å | the cell's energy in eV above its own minimum, of Ga_i(+3) | of Ga_i(+2). Brackets mark a point that the curve leaves out, as one charge's electrons are changing their state there or before it, and a dash one that wasn't obtained.", "points": ["-5.28 | -5.38 | 2.591 | 3.591", "-3.79 | -3.86 | 1.385 | 2.192", "-2.40 | -2.45 | 0.582 | 1.170", "-1.11 | -1.14 | 0.131 | 0.480", "0.00 | 0.00 | 0.000 | 0.114", "0.25 | 0.25 | 0.007 | 0.065", "0.50 | 0.51 | 0.028 | 0.029", "0.75 | 0.76 | 0.065 | 0.007", "1.00 | 1.02 | 0.116 | 0.000", "2.08 | 2.12 | 0.534 | 0.154", "3.12 | 3.17 | 1.266 | 0.629", "4.08 | 4.15 | (2.299) | 1.431", "5.02 | 5.11 | (3.564) | 2.637"]}, "host_crystal": {"primitive_cell_Å": ["2.7260 -2.7260 0.0000", "-2.7260 0.0000 -2.7260", "2.7260 2.7260 0.0000"], "supercell_matrix": [[-3, -6, -3], [-3, 0, 3], [-3, 0, -3]], "nearest_image_Å": 16.4, "means_over_directions_in_r²SCAN": {"optical_permittivity": 9.38, "static_permittivity": 11.4, "mean_longitudinal_optical_phonon_meV": 49}, "masses_of_one_band_and_valley_in_HSE06": {"electron": {"density_of_states": 0.38, "harmonic_mean": 0.3}, "hole": {"density_of_states": 0.66, "harmonic_mean": 0.23}}}, "notes_on_the_results": {"notes_with_values_in_HSE06_unless_they_name_another_method": ["In r²SCAN the level lies outside the gap, so one of the two charges would give up its carrier to a band.", "In this host bonds that should be equal can come out slightly unequal. "]}, "run_times": ["HSE06 relaxation and search for lower electronic states in our DFT code, 3 runs (217 atoms): 21 to 37 s each on one H100.", "HSE06 in our DFT code: both charges' relaxations, the points of both curves, and the searches for lower electronic states (217 atoms): 229 s on one H100.", "HSE06 relaxation of the perfect supercell, and band edges in the primitive cell, in our DFT code (216 atoms): 12 s on one H100.", "HSE06 electron–phonon couplings with the band edges in our DFT code (217 atoms): 299 s on one H100.", "DD-r²SCAN in our DFT code: both charges' relaxations, the points of both curves, and the searches for lower electronic states (217 atoms): 300 s on one H100.", "DD-r²SCAN relaxation of the perfect supercell, and band edges in the primitive cell, in our DFT code (216 atoms): 23 s on one H200.", "HISS in our DFT code: both charges' relaxations, the points of both curves, and the searches for lower electronic states (217 atoms): 243 s on one H100.", "HISS relaxation of the perfect supercell, and band edges in the primitive cell, in our DFT code (216 atoms): 26 s on one H100.", "r²SCAN in our DFT code: both charges' relaxations, the points of both curves, and the searches for lower electronic states (217 atoms): 1,811 s on 32 vCPUs (Intel Xeon 6975P-C).", "r²SCAN relaxation of the perfect supercell, and band edges in the primitive cell, in our DFT code (216 atoms): 112 s on 32 vCPUs (Intel Xeon)."]}